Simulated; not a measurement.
{"formula": "Li2CdFeCl6", "space_group": "P1", "property": "band gap", "method": {"name": "HSE06, without phonons or spin–orbit coupling", "program": "dft", "known_error": "In our tests on 44 magnetic insulators of 3d metals, HSE06 missed the measured gap, mostly an edge of absorption, by 0.7 eV on average, and was usually too wide."}, "notes": ["Whether the gap is direct is judged in the zone of the magnetic cell, which is twice as large as the crystal's primitive cell and folds its bands.", "Excitations within a partly filled d shell can absorb light far below this gap.", "The remaining notes are on the crystal's structure and ground state.", "r²SCAN+U can choose the wrong magnetic order, or give one to a crystal that really has none.", "With a U, an order of the d orbitals can distort a crystal far more than it really does."], "caution": "The crystal's structure or ground state is in some doubt; see the notes after the results.", "values": {"band_gap_eV": 3.79, "gap_type": "direct", "least_direct_gap_eV": 3.79, "sizes_of_the_largest_moments_within_atomic_spheres_μB": {"Fe": 3.61}}, "structure": {"cell": {"a": 6.35, "b": 6.398, "c": 6.898, "alpha": 62.75, "beta": 63.01, "gamma": 60.4}, "sites": [["Li", "1a", 0, 0, 0], ["Li", "1a", 0.496, 0.4859, 0.5165], ["Cd", "1a", 0.301, 0.2985, 0.0978], ["Fe", "1a", 0.803, 0.8041, 0.5848], ["Cl", "1a", 0.068, 0.7196, 0.7985], ["Cl", "1a", 0.2078, 0.5928, 0.3081], ["Cl", "1a", 0.4039, 0.0751, 0.7999], ["Cl", "1a", 0.5939, 0.8814, 0.3145], ["Cl", "1a", 0.7144, 0.4043, 0.8013], ["Cl", "1a", 0.8867, 0.2071, 0.309]], "relaxed_in": "r²SCAN+U (U = 2.5 eV on Fe)", "starting_structure": "a calculated one from the Alexandria database"}, "ground_state": {"method": "r²SCAN+U", "program": "dft", "energy_above_hull_meV_per_atom": 28, "band_gap_eV": 3.18, "magnetic_order": "antiferromagnetic"}, "notes_on_the_results": {"notes": ["The remaining notes are on the crystal's structure and ground state.", "The crystal's relaxation began in space group R3 with 10 atoms in the primitive cell, and didn't keep that symmetry."]}, "run_times": {"this_property": ["HSE06 single point with band energies (20 atoms, 18 k-points, bands at 7 k-points, spin-polarised): 1.8 min on 16 vCPUs (Intel Xeon)."]}}